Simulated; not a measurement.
{"formula": "K2WBr4F2", "space_group": "C2/m", "property": "band gap", "method": {"name": "HSE06, without phonons or spin–orbit coupling", "program": "dft", "known_error": "In our one test on a magnet of a 4d or 5d metal HSE06's gap was about 2 eV wider than the measured one, and in 44 magnetic insulators of 3d metals it missed by 0.7 eV on average."}, "notes": ["Whether the gap is direct is judged in the zone of the magnetic cell, which is twice as large as the crystal's primitive cell and folds its bands.", "Spin–orbit coupling, which is left out, may change this gap.", "An atomic sphere holds only a third to three quarters of a 4d or 5d ion's spin.", "The remaining notes are on the crystal's structure and ground state.", "The magnetic orders were compared without spin–orbit coupling, which is strong on W, and can change which is lowest.", "r²SCAN+U+rVV10 can choose the wrong magnetic order, or give one to a crystal that really has none."], "caution": "The crystal's structure or ground state is in some doubt; see the notes after the results.", "values": {"band_gap_eV": 1.71, "gap_type": "indirect", "least_direct_gap_eV": 1.8, "band_gap_with_spin_orbit_eV": null, "sizes_of_the_largest_moments_within_atomic_spheres_μB": {"W": 0.84}}, "structure": {"cell": {"a": 11.559, "b": 7.354, "c": 7.235, "beta": 129.29}, "sites": [["K", "4i", 0.2534, 0, 0.6965], ["W", "2a", 0, 0, 0], ["Br", "8j", 0.0362, 0.2465, 0.7894], ["F", "4i", 0.2107, 0, 0.2761]], "relaxed_in": "r²SCAN+U+rVV10 (U = 3 eV on W)", "starting_structure": "a calculated one from the Alexandria database"}, "ground_state": {"method": "r²SCAN+U+rVV10", "program": "dft", "energy_above_hull_meV_per_atom": 11, "band_gap_eV": 1.93, "band_gap_with_spin_orbit_eV": 1.91, "magnetic_order": "antiferromagnetic"}, "notes_on_the_results": {"notes": ["HSE06 with spin–orbit coupling isn't set up here for magnets. The change that the coupling makes in r²SCAN+U+rVV10 would leave a gap of 1.69 eV, but what it does to this partly filled shell there needn't hold in HSE06.", "The remaining notes are on the crystal's structure and ground state.", "The crystal's relaxation moved far from the starting structure.", "The lowest calculated mixture of competing phases rests on the fitted energy of W, with which that metal's compounds are usually off by 0.1 eV for each of its atoms, and seldom by over 0.3. Alloys and other metal-rich compounds of W are left out in r²SCAN+U+rVV10, and one of them might lower the mixture.", "The gap in r²SCAN+U+rVV10 may be too narrow, but a U on Mo or W can also open a gap in a crystal that is really a metal."]}, "run_times": {"this_property": ["HSE06 single point with band energies, 2 runs (18 atoms, 18 k-points, bands at 6 k-points, spin-polarised): 61 s to 1.7 min each on 16 vCPUs.", "PBEsol+U single point, 2 runs (18 atoms, 8 k-points, spin-polarised): 11 to 17 s each on 4 vCPUs (Intel Xeon).", "PBEsol+U search for the lowest filling of the orbitals (18 atoms, 8 k-points, spin-polarised, light settings): 6.0 min on 4 vCPUs (Intel Xeon).", "Together these used 70 vCPU-minutes."]}}